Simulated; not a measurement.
{"formula": "YFeO3", "space_group": "Pnma", "property": "the electronic and static permittivities, Born charges and optical vibrations at Γ", "method": {"name": "the dielectric response, starting from the crystal as relaxed in revPBE", "program": "our DFT code", "run_in": "revPBE", "as_run": ["Our DFT code calculated the response to a field and the vibrations at Γ by perturbation theory in revPBE, for the relaxed crystal, in its magnetic order."], "by_quantity": ["birefringence: revPBE, of the electrons alone, at long wavelengths; in size", "refractive index: revPBE, of the electrons alone, at long wavelengths"], "in_general": "Perturbation theory gives the electronic permittivity and, except in most magnets, the Born charges. Where it can't take the ground state's functional, another stands in. Harmonic vibrations give the ions' part. Against measurements, r²SCAN's electronic permittivity was typically 5% off (HSE06's 2%), at worst 31% high or 66% low, and the top frequency 3%. Across 120 crystals, r²SCAN's static permittivity was typically 4% off below 20, and 21% above. Our DFT code gives the electrons' response and force constants. A repeat uses VASP. Our own scripts take slopes where runs give only forces or Berry phases, impose symmetry and sum rules, find the modes, and apply Gonze and Lee's formulas.", "caveats": ["In our tests r²SCAN's ε∞ was 7% above measurement in GaAs, but 29% in Cu₂O, whose band edge has d states."]}, "notes": ["Our DFT code calculated the response to a field and the vibrations at Γ by perturbation theory in revPBE, for the relaxed crystal, in its magnetic order."], "caution": "Some of these results are doubtful; see the notes after them.", "structure": {"cell": {"a": 5.678, "b": 7.721, "c": 5.324}, "sites": [["Y", "4c", 0.0715, 0.25, 0.4794], ["Fe", "4a", 0, 0, 0], ["O", "4c", 0.4575, 0.25, 0.6159], ["O", "8d", 0.1939, 0.5596, 0.6941]], "relaxed_in": "revPBE", "starting_structure": "a measured one from the Crystallography Open Database"}, "values": {"electronic_permittivity": 10.22, "static_permittivity": 55.7, "refractive_index": 3.196, "birefringence": 0.166, "lowest_optical_vibration_at_Γ_in_cm⁻¹": 77, "highest_vibration_at_Γ_without_the_longitudinal_shift_in_cm⁻¹": 536, "highest_vibration_at_Γ_with_the_longitudinal_shift_in_cm⁻¹": 544}, "notes_on_the_results": {"notes": ["Electronic permittivity ε∞, with the ions held: 10.83 along a, 10.06 along b and 9.76 along c, with a mean of 10.22. Well below the gap and above the vibrations, the mean gives a refractive index of 3.196, and the birefringence is 0.166. In revPBE, whose gaps are usually too narrow, the least direct gap is only 0.72 eV, so the index and the figures that follow from it may be too large. In our tests r²SCAN's ε∞ was 7% above measurement in GaAs, but 29% in Cu₂O, whose band edge has d states.", "Born charges in e, as means over directions: Y +3.88 (principal values +3.63, +3.72 and +4.29), Fe +4.88, O1 −2.93 (principal values −3.77, −2.92 and −2.08), O2 −2.91 (principal values −3.95, −2.52 and −2.27).", "Static permittivity, with the ions free and the cell held: 54.9 along a, 61.5 along b and 50.8 along c, with a mean of 55.7. Of the 45.5 that the ions add to the mean, 10.8 comes from the vibration at 132 cm⁻¹ (kinetic energy 73% O and 18% Y), 8.38 from that at 187 cm⁻¹ (48% Fe and 42% O) and 5.89 from that at 167 cm⁻¹ (72% Fe, 14% O and 14% Y). The lowest vibration that adds 0.1 or more is at 106 cm⁻¹ (56% Y and 40% Fe), and adds 1.49. The polar vibrations' mean frequency, weighted by what each adds and taken over inverse squares, is 172 cm⁻¹.", "Optical vibrations at Γ, without the longitudinal shift, run from 77 to 536 cm⁻¹, and number 57. The lowest one's kinetic energy is 60% Y, 21% O and 19% Fe, and the highest one's 100% O. With the field that a long polar wave brings, the highest frequency in any direction is 544 cm⁻¹, and that vibration's kinetic energy is 84% O and 12% Fe."], "on_the_method": {"caveats": ["In revPBE, whose gaps are usually too narrow, the least direct gap is only 0.72 eV, so the index and the figures that follow from it may be too large."]}}, "run_times": {"this_calculation": ["Our DFT code, revPBE DFPT Γ-point phonons, permittivity and Born charges with their ground state (20 atoms, 180 k-points, 720-point k-mesh for the field's response in a reduced basis, spin-polarised): 90 min on 16 vCPUs (Intel Xeon)."]}}